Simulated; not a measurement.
{"subject": "A step of wet etching: the Al–P bond of Al(OH)₂(H₂O)–PH₂, attacked in water by HCl, with 3 further water molecules", "context": "The cluster is a free molecule that stands for one site of AlP, with no lattice to hold it. A metal starts with at most four neighbours here, fewer than it has in many solids, and so may react far more easily than its film. Its levels include its uptake of water, which is taken to be fast, so they aren't like for like with a nonmetal's. It can take up only the case's own few waters, which it shares with any second metal, so it may still have too few. The etchant is met in hydrochloric acid and the SC-2 clean. Clusters and etchants are crossed systematically, so this needn't be a workable etch, and one step's rate isn't a film's etch rate.", "cluster_smiles": "[OH][Al:1]([OH])(<-[OH2])[PH2:2]", "etchant_smiles": "[ClH:3]", "numbered_atoms": "1 is the centre, 2 leaves it, and 3 or an atom like it attacks. Protons on N, O, S and halogens are free to move, so the names are of the starting forms.", "total_charge": 0, "method": {"search": "A learned potential (OrbMol-v2), with a correction for the solvent that we fitted to DFT, searched at random for the complexes, intermediates and saddles, with protons passing directly or by way of the other molecules. It kept only paths on which the named etchant breaks the named bond, though a water may bind the centre too, and which leave the cluster's other bonds whole. So an attack by another of the molecules, on another bond or on a capping group may be faster. Most of that search ran on a quicker network that we taught to copy the potential, which then refined the lowest. A second search tried more of the waters on each metal, and other ways of sharing them and their protons, at the minima and saddles of the likelier paths, and a third did so again at those that then seemed to decide the barrier. DFT converged those that seemed clearly lower, and ωB97M-V chose among them. B3LYP-D4 binds each of a metal's ligands about 10 kJ/mol more weakly than ωB97M-V. That, and its liking for H₃O⁺, were then allowed for in choosing those forms, the paths and the side wells. All structures are closed shells, so no path by way of radicals, or of the solid's own electrons and holes, was searched.", "structures_and_vibrations": "B3LYP-D4 in PySCF, in a C-PCM continuum of water with SMD's radii (but at least 2 Å for metals), then converged the lowest candidates, followed each saddle downhill to both its ends by relaxations in short steps, and gave the vibrations, by differences of its forces. Its basis is def2-SVP on H to F, and def2-TZVP on heavier atoms without the main groups' f functions, with diffuse functions on N, chalcogens and halogens. Every structure, vibration and energy here is from DFT or beyond. ", "energies": "Final energies are single points by PySCF, in the def2-TZVPD basis with density fitting, in SMD's continuum of water at 25 °C, with SMD18's radii for Br and I and at least 2 Å for each metal. Elements past Kr have def2's scalar-relativistic core potentials, and there is no other relativity, no spin–orbit coupling and no counterpoise correction. The second continuum is C-PCM, with 1.2 times the van der Waals radii (1.32 Å for H, and at least 2.4 Å for metals) and no surface tensions. The values in a vacuum are on the same structures. There most ions with two or more negative charges don't bind their last electrons, which only the basis holds in. CCSD(T) is a composite estimate of its basis limit in a vacuum, with ωB97M-V's solvation energy added: Hartree–Fock in quadruple zeta, MP2's correlation extrapolated from triple and quadruple zeta (both by PySCF), and Psi4's DLPNO-CCSD(T) less its local MP2 in triple zeta, with its normal cut-offs, but for a tight one on pairs and looser ones on triples. The bases are jun-cc-pV(n+d)Z for H, B to F and Al to Cl, cc-pwCVnZ for the d block, and aug-cc-pwCVnZ less its highest diffuse shell for the heavier p block, with core potentials from Cu on. The d block's outer cores and the heavier p block's d shells are correlated, and other cores are frozen. On 14 small reactions of ours, the local approximation was 0.014 eV (0.6% of their mean size) from canonical CCSD(T) on average, and at most 0.04 eV (3%), and bound every complex a little too weakly.", "charges_and_bond_orders": "Charges, Wiberg's bond orders (both in intrinsic atomic orbitals) and frontier levels are ωB97M-V's in SMD. Atoms are numbered by their lines in that point's own structure, and angles are in degrees.", "free_energies": "A free energy adds to each method's energy the zero-point and thermal terms of a rigid rotor and harmonic oscillator, with Grimme's free-rotor entropy for soft modes, at 1 mol/L. Each state is the lowest arrangement that was found for it, with no symmetry number or entropy of conformers, so values are for one bond. Changes of conformer and of hydrogen bonds, the moves of protons away from an intermediate's centre or within the reactants' and products' complexes, and a metal's uptake of water are all taken to be fast.", "barriers_and_rates": "The barrier is the largest rise in free energy along the path, from the separate reactants, their complex, or any intermediate that is reached before that rise's top. B3LYP-D4, with estimated thermal terms, judges which minima off the path are so reached. But where such a minimum seemed deep enough to raise the barrier, and its way in lay within about 30 kJ/mol of that top, ωB97M-V at 25 °C settles it for all methods. Every method's barrier is along the path that is lowest by ωB97M-V, which needn't be its own lowest. Rates are Eyring's, with no tunnelling or recrossing. The continuum is that of pure water at 25 °C at every temperature, which is a rough stand-in for a hot or concentrated bath, and its own entropy is counted in the energy. Bringing molecules together costs a gas's entropy here, so a barrier from the separate reactants probably grows too fast with temperature, by roughly 15 kJ/mol in 100 K, and these rates give no reliable activation energy."}, "known_errors": "These calculations missed their check against measurements, in every method. On 31 measured rates of molecules in water, ωB97M-V's barriers are 13 kJ/mol (17%) off on average, which is over a hundredfold in rate. It orders 49 of 53 clearly different pairs of molecules' rates rightly, but its differences are about as far off as the measured ones are large. Against 19 etch rates of Si, Ge and their compounds, each taken as one site's barrier, it's 27 kJ/mol (30%) off, and orders only 16 of 21 clear pairs rightly, so it doesn't predict selectivities. Its 22 activation energies are 30 kJ/mol (51%) too low on average. No molecule tested an oxidation, fluoride's attack on Si, or any bond of Si or Ge but Si–O, and nothing tested HfO₂, ZrO₂, a low-k film or any III–V compound but AlN. For metals, ωB97M-V's barriers are 15 kJ/mol (29%) too low on average for eight exchanges on dissolved Al and Ga. Against nine etch rates of metals' oxides they are 44 (54%) too low, and order only 8 of 14 clear pairs rightly. In our own tests, three new searches in place of the one, with an earlier and less thorough way of following them up, moved 102 barriers by 4 kJ/mol (6%) on average, 13 of them by over 10, and by at most 26. Converging and vibrating the structures again in a triple-zeta basis on every atom moved 21 smaller cases' barriers by 1.2 kJ/mol (1.4%) on average, and by at most 4. The forces leave out the grid's response. Adding it, on a finer grid, moved 34 structures' free energies by 0.3 kJ/mol on average (0.4% of a typical barrier), and by at most 3.", "separate_reactants": {"about": "The zero of every level is the cluster alone at 1 mol/L, and the etchant together with its waters at 1 mol/L, each in the continuum. That leaves out the coming together of Cl⁻ and H₃O⁺ from a dilute bath, whose free energy is +22 kJ/mol by ωB97M-V at 1 mol/L, from three waters round each. Its metal has taken up no more water there, so the other levels include any that it then binds.", "cluster": {"centre": "Al2", "centre's_charge": 1.37, "centre's_neighbours": [{"atoms": "Al2–P5", "group": "PH₂, which leaves", "length_ang": 2.36, "bond_order": 0.81, "charge": -0.38}, {"atoms": "Al2–O1", "group": "OH", "length_ang": 1.745, "bond_order": 0.64, "charge": -0.99, "hydrogen_bonds_accepted": 0, "angle_from_the_leaving_atom": 114}, {"atoms": "Al2–O3", "group": "OH", "length_ang": 1.744, "bond_order": 0.65, "charge": -0.99, "hydrogen_bonds_accepted": 0, "angle_from_the_leaving_atom": 116}, {"atoms": "Al2–O4", "group": "OH₂", "length_ang": 1.909, "bond_order": 0.35, "charge": -0.7, "hydrogen_bonds_accepted": 0, "angle_from_the_leaving_atom": 111}], "highest_filled_eV": -8.719, "lowest_empty_eV": 0.568}, "etchant_with_its_waters": {"molecules": "Cl⁻ + H₃O⁺ + 2 H₂O", "highest_filled_eV": -9.665}}, "mechanism": "binding first: the metal takes a new group, beside its waters or in place of one, and the bond breaks afterwards", "lowest_path_found": [{"point": "the reactants' complex", "molecules": "AlH₇PO₃⁺ + Cl⁻ + 3 H₂O", "free_energy_at_25_C_kJ_per_mol": {"ωB97M-V": -27.2, "PBE0-D3(BJ)": -30.7, "r²SCAN-D4": -27.6, "LC-ωPBE-D3(BJ)": -27.1, "CCSD(T)": -29.5, "ωB97M-V in C-PCM": -34.7}, "energy_without_thermal_terms_by_ωB97M-V_kJ_per_mol": -83.0, "centre": "Al2", "centre's_charge": 1.35, "centre's_neighbours": [{"atoms": "Al2–P5", "group": "PH₂, which leaves", "length_ang": 2.343, "bond_order": 0.86, "charge": -0.34}, {"atoms": "Al2–O1", "group": "OH", "length_ang": 1.733, "bond_order": 0.68, "charge": -0.98, "hydrogen_bonds_accepted": 0, "angle_from_the_leaving_atom": 121}, {"atoms": "Al2–O3", "group": "OH₂", "length_ang": 1.84, "bond_order": 0.43, "charge": -0.76, "hydrogen_bonds_accepted": 0, "angle_from_the_leaving_atom": 113}, {"atoms": "Al2–O4", "group": "OH₂", "length_ang": 1.847, "bond_order": 0.43, "charge": -0.75, "hydrogen_bonds_accepted": 0, "angle_from_the_leaving_atom": 108}]}, {"point": "saddle 1", "what": "Between the two ends of its descents, Al2–Cl6 forms.", "unstable_mode_per_cm": "60i", "that_mode_mostly_changes": ["Al2–Cl6"], "free_energy_at_25_C_kJ_per_mol": {"ωB97M-V": -7.6, "PBE0-D3(BJ)": -5.6, "r²SCAN-D4": -3.5, "LC-ωPBE-D3(BJ)": -5.4, "CCSD(T)": -6.1, "ωB97M-V in C-PCM": -16.8}, "energy_without_thermal_terms_by_ωB97M-V_kJ_per_mol": -69.3, "centre": "Al2", "centre's_charge": 1.28, "centre's_neighbours": [{"atoms": "Al2–P5", "group": "PH₂, which leaves", "length_ang": 2.348, "bond_order": 0.83, "charge": -0.35}, {"atoms": "Al2–O1", "group": "OH₂", "length_ang": 1.844, "bond_order": 0.42, "charge": -0.75, "hydrogen_bonds_accepted": 0, "angle_from_the_leaving_atom": 115}, {"atoms": "Al2–O3", "group": "OH", "length_ang": 1.74, "bond_order": 0.66, "charge": -0.99, "hydrogen_bonds_accepted": 0, "angle_from_the_leaving_atom": 126}, {"atoms": "Al2–O4", "group": "OH₂", "length_ang": 1.881, "bond_order": 0.39, "charge": -0.73, "hydrogen_bonds_accepted": 0, "angle_from_the_leaving_atom": 102}, {"atoms": "Al2–Cl6", "group": "Cl", "length_ang": 3.092, "bond_order": 0.21, "charge": -0.74, "hydrogen_bonds_accepted": 1, "angle_from_the_leaving_atom": 81}]}, {"point": "intermediate 1", "what": "an intermediate with the bond whole, and a new group other than water on the metal", "molecules": "AlH₅PO₂Cl + 4 H₂O", "free_energy_at_25_C_kJ_per_mol": {"ωB97M-V": -28.5, "PBE0-D3(BJ)": -36.4, "r²SCAN-D4": -28.3, "LC-ωPBE-D3(BJ)": -34.5, "CCSD(T)": -35.0, "ωB97M-V in C-PCM": -42.9}, "energy_without_thermal_terms_by_ωB97M-V_kJ_per_mol": -79.6, "centre": "Al2", "centre's_charge": 1.19, "centre's_neighbours": [{"atoms": "Al2–P5", "group": "PH₂, which leaves", "length_ang": 2.355, "bond_order": 0.83, "charge": -0.33}, {"atoms": "Al2–O1", "group": "OH", "length_ang": 1.752, "bond_order": 0.61, "charge": -0.94, "hydrogen_bonds_accepted": 1, "angle_from_the_leaving_atom": 120}, {"atoms": "Al2–O3", "group": "OH₂", "length_ang": 1.823, "bond_order": 0.45, "charge": -0.77, "hydrogen_bonds_accepted": 0, "angle_from_the_leaving_atom": 107}, {"atoms": "Al2–Cl6", "group": "Cl", "length_ang": 2.193, "bond_order": 0.76, "charge": -0.5, "hydrogen_bonds_accepted": 0, "angle_from_the_leaving_atom": 108}], "imaginary_modes_counted_as_real_per_cm": ["13i"]}, {"point": "saddle 2", "what": "Between the two ends of its descents, H19 moves from O8 to P5.", "unstable_mode_per_cm": "1156i", "that_mode_mostly_changes": ["O8–H19", "P5–H19"], "free_energy_at_25_C_kJ_per_mol": {"ωB97M-V": 16.3, "PBE0-D3(BJ)": 0.0, "r²SCAN-D4": 0.3, "LC-ωPBE-D3(BJ)": 4.1, "CCSD(T)": 13.0, "ωB97M-V in C-PCM": 1.1}, "energy_without_thermal_terms_by_ωB97M-V_kJ_per_mol": -36.5, "centre": "Al2", "centre's_charge": 1.23, "centre's_neighbours": [{"atoms": "Al2–P5", "group": "PH₂, which leaves", "length_ang": 2.39, "bond_order": 0.67, "charge": -0.12}, {"atoms": "Al2–O1", "group": "OH", "length_ang": 1.752, "bond_order": 0.59, "charge": -0.95, "hydrogen_bonds_accepted": 1, "angle_from_the_leaving_atom": 108}, {"atoms": "Al2–O3", "group": "OH", "length_ang": 1.757, "bond_order": 0.58, "charge": -0.94, "hydrogen_bonds_accepted": 1, "angle_from_the_leaving_atom": 107}, {"atoms": "Al2–Cl6", "group": "Cl", "length_ang": 2.184, "bond_order": 0.79, "charge": -0.48, "hydrogen_bonds_accepted": 0, "angle_from_the_leaving_atom": 111}], "other_changing_bonds": [{"atoms": "P5–H19", "length_ang": 1.694, "bond_order": 0.54}, {"atoms": "O8–H19", "length_ang": 1.258, "bond_order": 0.38}]}, {"point": "intermediate 2", "what": "an intermediate with the bond whole, and a new group other than water on the metal", "molecules": "AlH₇PO₃Cl + 3 H₂O", "free_energy_at_25_C_kJ_per_mol": {"ωB97M-V": -72.0, "PBE0-D3(BJ)": -62.7, "r²SCAN-D4": -66.5, "LC-ωPBE-D3(BJ)": -74.6, "CCSD(T)": -74.4, "ωB97M-V in C-PCM": -84.3}, "energy_without_thermal_terms_by_ωB97M-V_kJ_per_mol": -127.1, "centre": "Al2", "centre's_charge": 1.28, "centre's_neighbours": [{"atoms": "Al2–P5", "group": "PH₃, which leaves", "length_ang": 2.699, "bond_order": 0.38, "charge": 0.2}, {"atoms": "Al2–O1", "group": "OH", "length_ang": 1.752, "bond_order": 0.63, "charge": -0.99, "hydrogen_bonds_accepted": 0, "angle_from_the_leaving_atom": 85}, {"atoms": "Al2–O3", "group": "OH₂", "length_ang": 1.923, "bond_order": 0.37, "charge": -0.73, "hydrogen_bonds_accepted": 0, "angle_from_the_leaving_atom": 177}, {"atoms": "Al2–O4", "group": "OH", "length_ang": 1.767, "bond_order": 0.57, "charge": -0.94, "hydrogen_bonds_accepted": 1, "angle_from_the_leaving_atom": 83}, {"atoms": "Al2–Cl6", "group": "Cl", "length_ang": 2.23, "bond_order": 0.69, "charge": -0.5, "hydrogen_bonds_accepted": 1, "angle_from_the_leaving_atom": 86}]}, {"point": "saddle 3", "what": "Between the two ends of its descents, Al2–P5 breaks.", "unstable_mode_per_cm": "72i", "that_mode_mostly_changes": ["Al2–P5"], "free_energy_at_25_C_kJ_per_mol": {"ωB97M-V": -76.6, "PBE0-D3(BJ)": -64.8, "r²SCAN-D4": -68.9, "LC-ωPBE-D3(BJ)": -75.6, "CCSD(T)": -77.2, "ωB97M-V in C-PCM": -87.5}, "energy_without_thermal_terms_by_ωB97M-V_kJ_per_mol": -128.5, "note": "By ωB97M-V, with the thermal terms, it lies under a neighbouring minimum, and so is no barrier from that side.", "centre": "Al2", "centre's_charge": 1.32, "centre's_neighbours": [{"atoms": "Al2–P5", "group": "PH₃, which leaves", "length_ang": 2.99, "bond_order": 0.26, "charge": 0.15}, {"atoms": "Al2–O1", "group": "OH", "length_ang": 1.742, "bond_order": 0.64, "charge": -0.99, "hydrogen_bonds_accepted": 0, "angle_from_the_leaving_atom": 83}, {"atoms": "Al2–O3", "group": "OH₂", "length_ang": 1.889, "bond_order": 0.39, "charge": -0.73, "hydrogen_bonds_accepted": 0, "angle_from_the_leaving_atom": 175}, {"atoms": "Al2–O4", "group": "OH", "length_ang": 1.757, "bond_order": 0.58, "charge": -0.94, "hydrogen_bonds_accepted": 1, "angle_from_the_leaving_atom": 78}, {"atoms": "Al2–Cl6", "group": "Cl", "length_ang": 2.205, "bond_order": 0.72, "charge": -0.49, "hydrogen_bonds_accepted": 1, "angle_from_the_leaving_atom": 82}]}, {"point": "the products' complex", "molecules": "AlH₄O₃Cl + H₃P + 3 H₂O", "free_energy_at_25_C_kJ_per_mol": {"ωB97M-V": -101.1, "PBE0-D3(BJ)": -94.9, "r²SCAN-D4": -99.7, "LC-ωPBE-D3(BJ)": -99.3, "CCSD(T)": -105.5, "ωB97M-V in C-PCM": -115.6}, "energy_without_thermal_terms_by_ωB97M-V_kJ_per_mol": -146.3, "centre": "Al2", "centre's_charge": 1.41, "centre's_neighbours": [{"atoms": "Al2–P5", "group": "PH₃, which leaves", "length_ang": 4.343, "bond_order": 0, "charge": 0.07}, {"atoms": "Al2–O1", "group": "OH", "length_ang": 1.746, "bond_order": 0.61, "charge": -0.94, "hydrogen_bonds_accepted": 1}, {"atoms": "Al2–O3", "group": "OH", "length_ang": 1.747, "bond_order": 0.61, "charge": -0.94, "hydrogen_bonds_accepted": 1}, {"atoms": "Al2–O4", "group": "OH₂", "length_ang": 1.826, "bond_order": 0.43, "charge": -0.75, "hydrogen_bonds_accepted": 0}, {"atoms": "Al2–Cl6", "group": "Cl", "length_ang": 2.171, "bond_order": 0.8, "charge": -0.48, "hydrogen_bonds_accepted": 0}]}], "barrier": {"at_25_C_kJ_per_mol": {"ωB97M-V": 44.8, "PBE0-D3(BJ)": 36.4, "r²SCAN-D4": 28.6, "LC-ωPBE-D3(BJ)": 38.6, "CCSD(T)": 48.0, "ωB97M-V in C-PCM": 43.9}, "range_over_the_methods_kJ_per_mol": 19.4, "that_range_as_percent_of_ωB97M-V's_barrier": 43, "by_ωB97M-V_it_runs": "from intermediate 1 to saddle 2", "its_parts_by_ωB97M-V_kJ_per_mol": {"energy_in_a_vacuum": 41.9, "the_continuum": 1.2, "zero_point_energy": -6.7, "thermal_enthalpy": -4.7, "minus_T_times_entropy": 13.0}, "the_same_rise_by_the_structures'_B3LYP-D4_kJ_per_mol": 34.5}, "rates": [{"celsius": 25, "barrier_by_ωB97M-V_kJ_per_mol": 44.8, "log10_of_the_rate_per_second_with_1_mol_per_L_of_etchant_with_its_parts_together": {"ωB97M-V": 4.9, "PBE0-D3(BJ)": 6.4, "r²SCAN-D4": 7.8, "LC-ωPBE-D3(BJ)": 6.0, "CCSD(T)": 4.4, "ωB97M-V in C-PCM": 5.1}}, {"celsius": 80, "barrier_by_ωB97M-V_kJ_per_mol": 46.8, "log10_of_the_rate_per_second_with_1_mol_per_L_of_etchant_with_its_parts_together": {"ωB97M-V": 5.9, "PBE0-D3(BJ)": 7.2, "r²SCAN-D4": 8.3, "LC-ωPBE-D3(BJ)": 6.9, "CCSD(T)": 5.5, "ωB97M-V in C-PCM": 6.1}}], "another_path": {"mechanism": "binding first: the metal takes a new group, beside its waters or in place of one, and the bond breaks afterwards", "points": ["the reactants' complex", {"point": "saddle 4", "what": "Between the two ends of its descents, H12 moves from O4 to O9 and H18 moves from O7 to P5.", "unstable_mode_per_cm": "1152i", "that_mode_mostly_changes": ["O7–H18", "P5–H18"], "free_energy_at_25_C_kJ_per_mol": {"ωB97M-V": 18.9, "PBE0-D3(BJ)": 2.6, "r²SCAN-D4": 0.3, "LC-ωPBE-D3(BJ)": 8.9, "CCSD(T)": 19.2, "ωB97M-V in C-PCM": 6.5}, "energy_without_thermal_terms_by_ωB97M-V_kJ_per_mol": -30.7, "centre": "Al2", "centre's_charge": 1.42, "centre's_neighbours": [{"atoms": "Al2–P5", "group": "PH₂, which leaves", "length_ang": 2.381, "bond_order": 0.69, "charge": -0.11}, {"atoms": "Al2–O1", "group": "OH", "length_ang": 1.748, "bond_order": 0.62, "charge": -0.94, "hydrogen_bonds_accepted": 1, "angle_from_the_leaving_atom": 104}, {"atoms": "Al2–O3", "group": "OH", "length_ang": 1.732, "bond_order": 0.68, "charge": -0.98, "hydrogen_bonds_accepted": 0, "angle_from_the_leaving_atom": 119}, {"atoms": "Al2–O4", "group": "OH₂", "length_ang": 1.845, "bond_order": 0.41, "charge": -0.75, "hydrogen_bonds_accepted": 0, "angle_from_the_leaving_atom": 104}], "other_changing_bonds": [{"atoms": "O4–H12", "length_ang": 1.055, "bond_order": 0.59}, {"atoms": "P5–H18", "length_ang": 1.694, "bond_order": 0.54}, {"atoms": "O7–H18", "length_ang": 1.256, "bond_order": 0.38}, {"atoms": "O9–H12", "length_ang": 1.455, "bond_order": 0.23}]}, {"point": "intermediate 3", "what": "an intermediate with the bond whole, and no new group other than water on the metal", "molecules": "AlH₉PO₄⁺ + Cl⁻ + 2 H₂O", "free_energy_at_25_C_kJ_per_mol": {"ωB97M-V": -74.2, "PBE0-D3(BJ)": -66.2, "r²SCAN-D4": -73.3, "LC-ωPBE-D3(BJ)": -75.1, "CCSD(T)": -76.9, "ωB97M-V in C-PCM": -88.6}, "energy_without_thermal_terms_by_ωB97M-V_kJ_per_mol": -130.8, "centre": "Al2", "centre's_charge": 1.43, "centre's_neighbours": [{"atoms": "Al2–P5", "group": "PH₃, which leaves", "length_ang": 2.67, "bond_order": 0.41, "charge": 0.21}, {"atoms": "Al2–O1", "group": "OH₂", "length_ang": 1.945, "bond_order": 0.36, "charge": -0.71, "hydrogen_bonds_accepted": 0, "angle_from_the_leaving_atom": 176}, {"atoms": "Al2–O3", "group": "OH", "length_ang": 1.747, "bond_order": 0.65, "charge": -0.98, "hydrogen_bonds_accepted": 0, "angle_from_the_leaving_atom": 84}, {"atoms": "Al2–O4", "group": "OH₂", "length_ang": 1.85, "bond_order": 0.42, "charge": -0.75, "hydrogen_bonds_accepted": 0, "angle_from_the_leaving_atom": 86}, {"atoms": "Al2–O7", "group": "OH", "length_ang": 1.761, "bond_order": 0.59, "charge": -0.94, "hydrogen_bonds_accepted": 1, "angle_from_the_leaving_atom": 85}]}, {"point": "saddle 5", "what": "Between the two ends of its descents, Al2–Cl6 forms.", "unstable_mode_per_cm": "82i", "that_mode_mostly_changes": ["Al2–Cl6"], "free_energy_at_25_C_kJ_per_mol": {"ωB97M-V": -32.8, "PBE0-D3(BJ)": -30.2, "r²SCAN-D4": -32.8, "LC-ωPBE-D3(BJ)": -39.3, "CCSD(T)": -34.2, "ωB97M-V in C-PCM": -47.0}, "energy_without_thermal_terms_by_ωB97M-V_kJ_per_mol": -89.8, "centre": "Al2", "centre's_charge": 1.34, "centre's_neighbours": [{"atoms": "Al2–P5", "group": "PH₃, which leaves", "length_ang": 2.441, "bond_order": 0.57, "charge": 0.25}, {"atoms": "Al2–O1", "group": "OH", "length_ang": 1.738, "bond_order": 0.67, "charge": -0.98, "hydrogen_bonds_accepted": 0, "angle_from_the_leaving_atom": 125}, {"atoms": "Al2–O3", "group": "OH₂", "length_ang": 1.825, "bond_order": 0.44, "charge": -0.76, "hydrogen_bonds_accepted": 0, "angle_from_the_leaving_atom": 108}, {"atoms": "Al2–O4", "group": "OH", "length_ang": 1.771, "bond_order": 0.57, "charge": -0.95, "hydrogen_bonds_accepted": 1, "angle_from_the_leaving_atom": 93}, {"atoms": "Al2–Cl6", "group": "Cl", "length_ang": 2.839, "bond_order": 0.29, "charge": -0.69, "hydrogen_bonds_accepted": 1, "angle_from_the_leaving_atom": 73}]}, "intermediate 2", "saddle 3", "the products' complex"], "barrier_at_25_C_kJ_per_mol": {"ωB97M-V": 47.4, "PBE0-D3(BJ)": 39.0, "r²SCAN-D4": 40.5, "LC-ωPBE-D3(BJ)": 43.4, "CCSD(T)": 54.2, "ωB97M-V in C-PCM": 49.3}}, "net_reaction": {"about": "That bond's reaction with the neutral reagent, between separate molecules in the continuum with no explicit water, each at 1 mol/L but for water, which is pure. Against eight measured equilibria, ωB97M-V's net reactions are 28 kJ/mol (109%) too favourable for the four in which HF replaces a borate's OH, and 6 (47%) off on average for the rest.", "smiles": "Cl + [OH][Al]([OH])(<-[OH2])[PH2] >> P + [OH][Al]([OH])(<-[OH2])[Cl]", "free_energy_at_25_C_kJ_per_mol": {"ωB97M-V": -132.5, "PBE0-D3(BJ)": -122.4, "r²SCAN-D4": -129.9, "LC-ωPBE-D3(BJ)": -125.2, "CCSD(T)": -131.0, "ωB97M-V in C-PCM": -132.0}, "energy_without_thermal_terms_by_ωB97M-V_kJ_per_mol": -130.8}, "other_saddles_or_held_points": {"about": "These are the structures' own B3LYP-D4 energies, with no thermal terms, above the reactants' complex. None is on the paths above.", "list": [{"between": ["the products' complex", "intermediate 3"], "is_a_saddle": true, "energy_kJ_per_mol": -6.7, "changing_bonds_ang": ["Al–P 2.44", "Al–Cl 2.83"]}]}, "starts_in_the_search": 9619, "series": ["Al(OH)₂(H₂O) bound to an element of group V, in which what changes is the group that leaves", "M(OH)₂(H₂O)–PH₂, in which what changes is the element M", "Al(OH)₂(H₂O)–PH₂ with each etchant"], "structures_ang": {"the separate cluster": ["O 0.101 -1.007 1.812", "Al 0.025 -0.555 0.128", "O 0.577 -1.801 -0.960", "O 1.536 0.599 -0.050", "P -1.968 0.542 -0.502", "H -0.413 -0.489 2.446", "H -0.078 -2.422 -1.308", "H 1.779 0.935 -0.931", "H 1.648 1.335 0.578", "H -1.401 1.230 -1.612", "H -1.808 1.633 0.399"], "the reactants' complex": ["O -1.430 0.397 2.521", "Al -1.138 0.557 0.820", "O 0.680 0.828 0.738", "O -1.323 -1.095 0.015", "P -2.339 2.108 -0.462", "Cl -0.041 -3.366 1.480", "O 1.434 1.062 -1.800", "O -0.373 -0.988 -2.393", "O 2.035 -1.078 1.822", "H -2.339 0.287 2.830", "H 1.043 0.965 -0.186", "H -0.982 -1.133 -0.945", "H -0.927 -1.887 0.503", "H -1.483 2.000 -1.594", "H -1.667 3.240 0.078", "H 1.254 0.109 1.189", "H 1.183 1.916 -2.189", "H 2.374 0.950 -2.016", "H 0.321 -0.296 -2.289", "H 0.101 -1.788 -2.668", "H 2.200 -0.935 2.768", "H 1.417 -1.853 1.779"], "saddle 1": ["O 0.082 -0.580 -0.805", "Al 1.183 0.598 0.090", "O 2.810 0.543 -0.526", "O 1.463 -0.452 1.625", "P 0.103 2.481 0.987", "Cl 1.084 2.333 -2.468", "O -2.206 -1.031 0.452", "O -0.097 -0.321 -3.373", "O -0.681 -1.295 2.752", "H -0.813 -0.774 -0.398", "H 2.904 1.078 -1.330", "H 0.638 -0.796 2.127", "H 2.103 -1.182 1.565", "H -1.046 2.402 0.158", "H -0.503 1.804 2.085", "H 0.315 0.580 -3.319", "H -2.806 -0.267 0.412", "H -2.740 -1.793 0.173", "H 0.542 -0.869 -3.856", "H -0.012 -0.557 -1.817", "H -1.334 -1.205 2.019", "H -0.990 -0.696 3.450"], "intermediate 1": ["O 1.446 -1.694 -0.959", "Al 0.642 -0.854 0.352", "O -0.344 0.395 -0.536", "O -2.989 0.367 2.744", "P -0.833 -2.022 1.769", "Cl 2.075 0.236 1.603", "O 0.635 1.608 -2.594", "O 2.439 -0.340 -3.061", "O -1.942 1.945 0.779", "H 1.945 -2.495 -0.747", "H 0.036 0.901 -1.338", "H -2.428 -0.433 2.634", "H -2.808 0.671 3.647", "H 0.141 -2.790 2.460", "H -1.217 -3.052 0.870", "H -2.326 1.428 1.534", "H 3.358 -0.098 -2.872", "H 1.368 0.981 -2.840", "H 2.141 -0.874 -2.276", "H 1.075 2.435 -2.341", "H -0.967 1.015 -0.021", "H -1.448 2.670 1.192"], "saddle 2": ["O 1.313 0.996 1.731", "Al -0.427 1.088 1.908", "O -0.963 -0.558 2.208", "O 1.665 -0.012 -2.514", "P -1.361 1.742 -0.192", "Cl -1.048 2.461 3.489", "O 2.093 -0.977 -0.015", "O -0.901 -0.495 -2.044", "O -0.505 -2.111 0.054", "H 1.801 1.815 1.567", "H -1.850 -0.692 2.571", "H 1.938 -0.354 -1.620", "H 2.118 -0.577 -3.157", "H -2.712 2.110 -0.026", "H -0.814 2.975 -0.605", "H -0.744 -1.604 0.879", "H 0.046 -0.333 -2.343", "H 1.870 -0.245 0.614", "H -1.159 0.522 -1.350", "H 1.291 -1.540 0.001", "H -0.829 -3.015 0.178", "H -0.822 -1.196 -1.334"], "intermediate 2": ["O -0.142 -0.180 3.072", "Al -0.084 0.029 1.333", "O 1.738 0.637 1.238", "O 0.161 -1.255 0.145", "P -2.604 -0.934 1.380", "Cl -1.003 1.915 0.578", "O -0.957 -0.919 -2.286", "O 2.709 0.959 -1.133", "O 0.388 1.470 -2.443", "H 0.663 0.034 3.564", "H 2.154 0.768 0.315", "H -0.583 -1.108 -1.383", "H 1.080 -1.434 -0.101", "H -3.575 -0.253 2.147", "H -2.874 -2.248 1.827", "H -0.087 0.603 -2.506", "H -0.646 -1.643 -2.849", "H -3.309 -0.986 0.157", "H 1.900 1.113 -1.693", "H 3.106 0.141 -1.469", "H -0.050 1.907 -1.691", "H 2.013 1.384 1.794"], "saddle 3": ["O 0.030 -0.166 3.048", "Al 0.127 0.070 1.325", "O 1.887 0.735 1.154", "O 0.288 -1.249 0.175", "P -2.613 -1.125 1.395", "Cl -1.007 1.814 0.593", "O -0.853 -1.045 -2.255", "O 2.722 1.043 -1.246", "O 0.343 1.415 -2.491", "H 0.812 0.078 3.564", "H 2.261 0.865 0.205", "H -0.505 -1.158 -1.329", "H 1.196 -1.477 -0.072", "H -3.674 -0.489 2.086", "H -2.936 -2.448 1.791", "H -0.113 0.535 -2.501", "H -1.814 -0.973 -2.156", "H -3.255 -1.177 0.134", "H 1.884 1.146 -1.776", "H 3.145 0.237 -1.581", "H -0.096 1.883 -1.760", "H 2.172 1.488 1.697"], "the products' complex": ["O 1.604 -2.021 -0.522", "Al 1.141 -0.874 0.709", "O 1.779 0.746 0.558", "O -0.654 -0.701 0.423", "P -2.207 0.916 2.819", "Cl 1.385 -1.654 2.721", "O 0.504 -1.679 -2.977", "O 0.669 2.221 -1.431", "O -1.125 0.209 -1.870", "H 2.530 -2.295 -0.575", "H 1.110 1.744 -0.679", "H 0.932 -1.868 -2.100", "H -1.191 -0.229 1.109", "H -1.943 0.523 4.155", "H -3.611 1.031 2.968", "H -0.927 -0.324 -0.522", "H 0.062 -2.504 -3.228", "H -1.917 2.291 3.003", "H 0.282 3.017 -1.035", "H -0.540 1.008 -1.822", "H -0.607 -0.452 -2.399", "H 2.724 0.895 0.695"], "saddle 4": ["O -0.587 -0.122 2.144", "Al -0.789 -1.428 1.000", "O -1.515 -2.856 1.658", "O -1.859 -0.758 -0.345", "P 1.352 -1.613 -0.027", "Cl 0.899 1.416 -3.444", "O 2.229 1.104 -0.727", "O 0.350 2.075 0.912", "O -1.291 1.519 -1.229", "H 0.421 2.850 1.490", "H -1.586 -3.649 1.110", "H -1.636 0.182 -0.767", "H -2.211 -1.342 -1.037", "H 2.218 -2.345 0.810", "H 1.261 -2.488 -1.129", "H 0.024 1.317 1.474", "H 1.845 1.249 -1.644", "H 1.965 -0.097 -0.470", "H -0.653 1.469 -1.986", "H 1.608 1.577 -0.100", "H -1.287 0.056 2.789", "H -0.757 1.883 -0.483"], "intermediate 3": ["O 1.172 -2.286 -0.409", "Al -0.289 -1.124 0.134", "O -1.565 -2.316 0.070", "O 0.004 -0.065 -1.354", "P -2.288 0.546 0.723", "Cl 2.181 -1.300 -3.051", "O 0.453 -0.536 1.618", "O 0.266 2.451 -0.939", "O 0.922 2.131 1.657", "H 1.053 -3.248 -0.338", "H -1.341 -3.203 -0.245", "H 0.113 0.951 -1.240", "H 1.001 2.835 -1.442", "H -3.329 0.710 -0.216", "H -2.075 1.899 1.057", "H 0.687 -0.371 -2.019", "H 0.786 1.145 1.691", "H 1.269 -0.984 1.884", "H -3.063 0.164 1.840", "H 0.565 2.438 0.011", "H 1.616 -2.104 -1.293", "H 1.860 2.266 1.860"], "saddle 5": ["O 0.766 -1.542 2.434", "Al 0.196 -0.858 0.941", "O 1.051 0.625 0.311", "O 0.586 -2.055 -0.305", "P -2.149 -0.742 0.271", "Cl -1.100 0.918 2.736", "O -0.018 -1.361 -2.820", "O 0.947 1.080 -2.217", "O 1.104 2.816 1.749", "H 0.529 -1.030 3.221", "H 1.111 1.500 0.810", "H 0.171 -1.687 -1.895", "H 1.463 -2.464 -0.270", "H -3.086 -1.126 1.243", "H -2.549 -1.518 -0.836", "H 0.793 3.603 1.273", "H -0.982 -1.392 -2.909", "H -2.601 0.535 -0.095", "H 1.818 1.176 -2.633", "H 0.581 0.218 -2.558", "H 0.318 2.485 2.243", "H 1.052 0.818 -0.695"]}, "run_times": ["search by a learned potential (OrbMol-v2) plus a model of solvation, 7 runs (11 to 22 atoms): 80 to 1,771 s each on 16 vCPUs (AMD EPYC, Intel Xeon).", "convergence of saddles, with the descents to their ends, by B3LYP-D4 in C-PCM water, in PySCF, 7 runs (22 atoms): 294 to 879 s each on 8 vCPUs (AMD EPYC, Intel Xeon).", "relaxation of the lowest candidates by B3LYP-D4 in C-PCM water, in PySCF, 6 runs (22 atoms): 54 to 338 s each on 8 vCPUs (AMD EPYC, Intel Xeon).", "vibrations by B3LYP-D4 in C-PCM water, in PySCF, 10 runs (22 atoms): 427 to 650 s each on 16 vCPUs (AMD EPYC, Intel Xeon).", "def2-TZVPD single points in PySCF, in four functionals in SMD water, and in ωB97M-V also in C-PCM and a vacuum, 16 runs (2 to 22 atoms): 9 to 648 s each on 4 vCPUs (AMD EPYC).", "relaxation of the lowest candidates by B3LYP-D4 in C-PCM water, in PySCF, 5 runs (2 to 11 atoms): 14 to 324 s each on 4 vCPUs (AMD EPYC).", "vibrations by B3LYP-D4 in C-PCM water, in PySCF, 5 runs (2 to 11 atoms): 7 to 270 s each on 4 vCPUs (AMD EPYC).", "search by a learned potential (OrbMol-v2) plus a model of solvation, 3 runs (2 to 9 atoms): 9 to 286 s each on 4 vCPUs (AMD EPYC)."]}